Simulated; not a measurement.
{"formula": "Rb3ScCr2Se6", "space_group": "C2/m", "property": "band gap", "method": {"name": "HSE06, without phonons or spin–orbit coupling", "program": "dft", "known_error": "In our tests on 44 magnetic insulators of 3d metals, HSE06 missed the measured gap, mostly an edge of absorption, by 0.7 eV on average, and was usually too wide."}, "notes": ["The least direct gap is taken within one spin.", "HSE06's band edges were sought on its k-mesh, at points where the ground state's bands lie at or near their edges, and where its own levels pointed to a narrower gap. So a place that symmetry doesn't fix is usually taken from those bands, and is only rough.", "HSE06 can open a false gap in a magnetic chalcogenide, pnictide or intermetallic compound of V, Cr, Fe, Co or Ni that is really a metal, or make a real gap far too wide: in one of our tests three times the measured one.", "Coordinates of k are in the reciprocal axes of the conventional cell.", "The remaining notes are on the crystal's structure and ground state.", "r²SCAN+rVV10 can choose the wrong magnetic order, or give one to a crystal that really has none."], "caution": "The crystal's structure or ground state is in some doubt; see the notes after the results.", "values": {"band_gap_eV": 1.81, "gap_type": "indirect", "valence_top_at": "Γ", "conduction_bottom_at": "near k = (0.5, 0, −0.5)", "least_direct_gap_eV": 2.08, "least_direct_gap_at": "Γ"}, "structure": {"cell": {"a": 6.723, "b": 11.642, "c": 8.075, "beta": 106.15}, "sites": [["Rb", "2a", 0, 0, 0], ["Rb", "4g", 0, 0.3379, 0], ["Sc", "2d", 0, 0.5, 0.5], ["Cr", "4h", 0, 0.1669, 0.5], ["Se", "4i", 0.2124, 0, 0.6778], ["Se", "8j", 0.2335, 0.3265, 0.6796]], "relaxed_in": "r²SCAN+rVV10", "starting_structure": "a calculated one from the Alexandria database"}, "ground_state": {"method": "r²SCAN+rVV10", "program": "dft", "energy_above_hull_meV_per_atom": 19, "band_gap_eV": 1.35, "magnetic_order": "ferromagnetic", "kind_of_order_is_decided_in_this_method": false}, "notes_on_the_results": {"notes": ["Both edges belong to the majority spin.", "The remaining notes are on the crystal's structure and ground state.", "The magnetic order is undecided, since the lowest states are too close to rank with confidence.", "The gap depends on the order: in r²SCAN+rVV10 and on the same k-points, another state, with opposed spins and no net moment, has a gap that is 0.08 eV wider."]}, "run_times": {"this_property": ["HSE06 single point with band energies (12 atoms, 3×3×3 k-mesh, bands at 9 k-points, spin-polarised): 56 s on 16 vCPUs (Intel Xeon).", "PBEsol+U single point (12 atoms, 12 k-points, spin-polarised): 10 s on 4 vCPUs (Intel Xeon).", "HSE06 single point (12 atoms, 3×3×3 k-mesh, spin-polarised): 55 s on 16 vCPUs (Intel Xeon).", "Together these used 30 vCPU-minutes."]}}